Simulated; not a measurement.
{"formula": "Fe3Co3Ga2", "space_group": "Pmmm", "property": "magnetic ground state among collinear orders", "method": {"name": "r²SCAN", "program": "dft", "known_error": "On metals of V to Ni other than oxides and halides in our tests, it told rightly whether a magnet has a net moment or is an antiferromagnet in 82 of 96, made strong magnets' net moments 14% too large on average, and gave moments to 13 of 22 that have no magnetic order. Its competing phases and elements may have used one too. Put on one zero, their energies agreed within 0.13 meV per atom in nine of ten, but about one magnetic run in fifty ended in another state."}, "notes": ["The moments are spins alone, and a site's is that within a sphere whose radius is about 0.4 of its atom's shortest bond.", "A label such as Fe1 counts that element's sites, in the structure's order.", "Moments that are too large can reverse the polarisation's sign, as they do in iron.", "r²SCAN puts the magnetic metals Cr, Fe and Co too low in energy beside many of their compounds, so one that has been made can seem unstable, most of all where that element is among its competing phases.", "In our tests r²SCAN made most magnetic metals' net moments too large, a few by over half. A weak moment can be several times too large, and even a large one may not be real."], "caution": "Some of these results are doubtful; see the notes after them.", "values": {"magnetic_order": "ferromagnetic", "kind_of_order_is_decided_in_this_method": true, "net_moment_μB_per_formula_unit": 12.06, "magnetisation_T": 1.5, "site_moments_μB": {"Fe1": 2.62, "Fe2": 2.95, "Co1": 1.43, "Co2": 1.59, "Co3": 1.41, "Ga": -0.08}, "spin_polarisation_at_fermi_level_percent": -12, "list_of_orders": [{"order": "parallel spins", "energy_meV_per_magnetic_atom": 0}, {"order": "spins opposed in half of the Co1–Fe2 pairs at 2.46 Å, none of the Co3–Fe2 pairs at 2.48 Å, half of the Fe1–Fe2 pairs at 2.48 Å and all of the Co1–Fe1 pairs at 2.96 Å", "energy_meV_per_magnetic_atom": 115}, {"order": "spins opposed in half of the Co1–Fe2 pairs at 2.46 Å, none of the Co3–Fe2 pairs at 2.48 Å, half of the Fe1–Fe2 pairs at 2.48 Å and none of the Co1–Fe1 pairs at 2.96 Å", "energy_meV_per_magnetic_atom": 115}]}, "structure": {"cell": {"a": 3.953, "b": 3.998, "c": 5.942}, "sites": [["Fe", "1a", 0, 0, 0], ["Fe", "2s", 0.5, 0, 0.2529], ["Co", "1c", 0, 0, 0.5], ["Co", "1f", 0.5, 0.5, 0], ["Co", "1h", 0.5, 0.5, 0.5], ["Ga", "2r", 0, 0.5, 0.2575]], "relaxed_in": "r²SCAN", "starting_structure": "a calculated one from the Alexandria database"}, "ground_state": {"method": "r²SCAN", "program": "dft", "energy_above_hull_meV_per_atom": 61}, "notes_on_the_results": {"notes": ["By their coarse meshes of k-points, the list's energies can be several meV off.", "The polarisation is averaged over about 0.1 eV, and is negative since it favours the minority spin.", "This is the lowest state found from 41 collinear starts. The list's distances and energies, per Fe or Co atom, are from rougher runs with fewer k-points, on the structure relaxed from parallel spins. With the two compared states relaxed and with the full k-points, the best other state lies 97 meV per Fe or Co atom higher. The list leaves out further states, from +116 up."]}}